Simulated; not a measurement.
{"formula": "SrIrPt", "space_group": "Imma", "property": "relaxed structure and formation energy", "method": {"name": "r²SCAN", "program": "our DFT code", "known_error": "On alloys and other crystals with few anions or none in our tests, it missed measured formation enthalpies by 0.05 eV per atom and volumes by 1.5% on average. Its competing phases and elements may have used one too. Put on one zero, their energies agreed within 0.13 meV per atom in nine of ten, but about one magnetic run in fifty ended in another state."}, "notes": ["A learned potential took the relaxation's first steps, and DFT finished it. No distortion of lower symmetry was looked for, except any that an order of spins or orbitals brings, so the crystal may be unstable against one.", "The values with spin–orbit coupling rest on a further run, with no atom moved and the spins started along c. All the others leave it out. In our tests on six compounds, our DFT code and VASP differed by 0.01 eV per atom on average in the coupling's effect on the formation energy.", "The hull is built from a list of measured and predicted phases of these elements, in the same method. Most of those were relaxed by a learned potential and then loosely by DFT, which in a few left the potential's cell as it was.", "In our tests the cohesive energies of 22 transition metals missed by 0.4 eV per atom on average, and a compound carries its elements' errors in proportion.", "The states at the Fermi level are averaged over about 0.1 eV.", "The formation energy is relative to fcc Sr (ferromagnetic in r²SCAN, unlike the real metal; the moments lower that metal by about 8 meV per Sr atom), fcc Ir and fcc Pt.", "Our list of phases has no other structure of this formula, so none was compared."], "caution": "Some of these results are doubtful; see the notes after them.", "values": {"formation_energy_eV_per_atom": -0.64, "energy_above_hull_meV_per_atom": 23, "cohesive_energy_eV_per_atom": 5.51, "band_gap_eV": 0.0, "states_at_fermi_level_per_eV_per_atom": 0.5, "unenhanced_sommerfeld_coefficient_mJ_per_K2_per_mol_of_atoms": 1.17, "density_g_per_cm3": 13.56, "volume_Å3_per_atom": 19.39, "magnetic_order": "ferromagnetic", "kind_of_order_is_decided_in_this_method": false, "net_moment_μB_per_formula_unit": 0.14, "formation_energy_with_spin_orbit_eV_per_atom": -0.622, "band_gap_with_spin_orbit_eV": 0.0, "dimensions_of_bonding": 3, "is_polar": false, "nearest_neighbours_Å": {"Ir–Ir": 2.68, "Ir–Pt": 2.75, "Sr–Pt": 3.17}, "neighbours": {"Sr": "6 Pt (4 at 3.17 and 2 at 3.26 Å), 6 Ir (2 at 3.22 and 4 at 3.23 Å) and 4 Sr (2 at 3.34 and 2 at 3.37 Å)", "Ir": "2 Ir at 2.68 Å, 4 Pt at 2.75 Å and 6 Sr (2 at 3.22 and 4 at 3.23 Å) [icosahedron]", "Pt": "4 Ir at 2.75 Å, 2 Pt at 2.76 Å and 6 Sr (4 at 3.17 and 2 at 3.26 Å) [icosahedron]"}, "lowest_mixture_of_other_formulas": [{"formula": "SrIr2", "space_group": "P4_132", "share_of_atoms": 0.5, "formation_energy_eV_per_atom": -0.379, "structure_is_from": "our own calculations"}, {"formula": "SrPt2", "space_group": "Fd-3m", "share_of_atoms": 0.5, "formation_energy_eV_per_atom": -0.946, "structure_is_from": "the Materials Project"}], "energy_above_that_mixture_meV_per_atom": 23}, "structure": {"cell": {"a": 5.369, "b": 5.525, "c": 7.844}, "sites": [["Sr", "4e", 0, 0.25, 0.6229], ["Ir", "4c", 0.25, 0.25, 0.25], ["Pt", "4a", 0, 0, 0]], "relaxed_in": "r²SCAN", "before_relaxation": {"source": "a calculated one from the Alexandria database", "space_group": "Imma", "cell": {"a": 5.403, "b": 5.57, "c": 7.907}, "sites": [["Sr", "4e", 0, 0.25, 0.623], ["Ir", "4c", 0.25, 0.25, 0.25], ["Pt", "4a", 0, 0, 0]]}}, "notes_on_the_results": {"notes": ["The relaxed crystal is itself among the listed phases, one from Alexandria.", "The magnetic order is undecided, since the lowest states are too close to rank with confidence. DFT often gives a metal weak moments that the real one lacks, so this one's may not be real.", "Its states at the Fermi level have no value with spin–orbit coupling, since the ground state and the further runs with it and without it don't all have the same net moment, which may or may not be the coupling's doing.", "The moments vanish in a run with spin–orbit coupling, so the magnetic order that is given may exist only without it."]}, "run_times": {"relaxation_and_ground_state": ["The learned potential PET-MAD, first guess at the structure, which DFT may not use (6 atoms): 11 s on 4 vCPUs (Intel Xeon).", "Our DFT code, r²SCAN single point, 9 runs (6 atoms): from 7 s (384 k-points, light settings) to 31 s (384 k-points, spin-polarised, light settings) on 4 vCPUs, summing to 2.2 min.", "Our DFT code, r²SCAN single point, 5 runs (12 atoms, 192 k-points, spin-polarised, light settings): 13 to 49 s each on 16 vCPUs (AMD EPYC), summing to 2.0 min.", "Our DFT code, r²SCAN relaxation (6 atoms, 7×7×7 k-mesh, 5 steps): 14 s on 4 vCPUs (AMD EPYC).", "Our DFT code, r²SCAN single point with band energies (6 atoms, 9×9×9 k-mesh, bands at 280 k-points, spin-polarised): 19 s on 16 vCPUs (AMD EPYC).", "Our DFT code, r²SCAN single point with density of states (6 atoms, 6×6×6 k-mesh, 12×12×12 k-mesh for the density of states, spin-polarised): 10 s on 16 vCPUs (AMD EPYC).", "Our DFT code, r²SCAN+SOC single point with density of states, 3 runs (6 atoms, 6×6×6 k-mesh, 12×12×12 k-mesh for the density of states): 86 s to 2.4 min each on 16 vCPUs (AMD EPYC), summing to 5.3 min.", "Together these used 2.3 vCPU-hours."]}}